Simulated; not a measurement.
{"formula": "K6CuSi2O8", "space_group": "P-1", "property": "band gap and magnetic moments under pressure", "method": {"name": "r²SCAN, from cells of slightly less and more volume with the shape and atoms relaxed, at 0 K", "program": "dft", "known_error": "In our tests of r²SCAN on nine mostly stiff crystals without moments, the gap's dE/d ln V was on average 1.0 eV from the measured one and its dE/dP 7 meV per GPa, though a soft crystal's error per GPa can be many times that, and those tests say nothing of a magnet's slopes."}, "notes": ["The remaining notes are on the crystal's structure and ground state.", "r²SCAN can choose the wrong magnetic order, or give one to a crystal that really has none."], "caution": "Some of these results are doubtful; see the notes after them.", "structure": {"cell": {"a": 6.17, "b": 6.675, "c": 7.499, "alpha": 83.28, "beta": 87.48, "gamma": 69.87}, "sites": [["K", "2i", 0.1996, 0.1953, 0.5255], ["K", "2i", 0.2738, 0.3137, 0.0597], ["K", "2i", 0.3462, 0.6701, 0.3347], ["Cu", "1a", 0, 0, 0], ["Si", "2i", 0.2186, 0.7399, 0.7685], ["O", "2i", 0.0191, 0.0423, 0.2526], ["O", "2i", 0.1677, 0.5318, 0.7144], ["O", "2i", 0.254, 0.7291, 0.9895], ["O", "2i", 0.4363, 0.7754, 0.6579]], "relaxed_in": "r²SCAN", "starting_structure": "a calculated one from the Materials Project"}, "values": {"gap_slope_with_pressure_meV_per_GPa": 2.9, "gap_slope_with_log_volume_eV": -0.12, "least_direct_gap_slope_with_log_volume_eV": -0.18, "log_moment_slope_with_log_volume": 0.06, "hydrostatic_bulk_modulus_GPa": 40.3}, "ground_state": {"method": "r²SCAN", "program": "dft", "energy_above_hull_meV_per_atom": 0, "band_gap_eV": 1.69, "magnetic_order": "antiferromagnetic"}, "notes_on_the_results": {"notes": ["With 2% less and more volume (steps of 0.02 in ln V), and the shape and atoms relaxed, in the same magnetic order, the pressure changes by +0.85 and −0.77 GPa, which is a bulk modulus of 40.3 GPa. Each 1% of volume changes a by 0.46%, b by 0.42% and c by 0.23%, and the angles too.", "The r²SCAN gap changes by +3 meV when squeezed and by −2 meV when stretched, so dE/d ln V is −0.12 eV and dE/dP is 2.9 meV per GPa.", "The least direct gap changes by +4 meV when squeezed and by −3 meV when stretched, so its dE/d ln V is −0.18 eV and its dE/dP is 4.4 meV per GPa.", "The integral of the spin density's size, which is 0.07 μB per atom, changes by −0.13% when squeezed and by +0.12% when stretched, so d ln m/d ln V is 0.06.", "A slope of under 1 eV in the volume is within the method's error, so even its sign is unsure.", "The remaining notes are on the crystal's structure and ground state.", "Without a U, the gap in r²SCAN of a compound with moments on an open d shell can be several times too narrow."]}, "run_times": {"this_property": ["r²SCAN relaxation in a fixed cell, 11 runs (34 atoms, 72 k-points, spin-polarised): from 43 s (2 steps) to 1.8 min (4 steps) on 16 vCPUs (AMD EPYC), summing to 13 min.", "r²SCAN single point with band energies, 3 runs (34 atoms, 72 k-points, bands at 80 k-points, spin-polarised): 65 to 66 s each on 16 vCPUs (AMD EPYC), summing to 3.3 min.", "Together these used 4.3 vCPU-hours."]}}